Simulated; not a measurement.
{"formula": "ZnB3O4(OH)3", "space_group": "P2_1/c", "property": "surface energy and band edges", "of": {"face": "(0 1 0)", "termination": "B, with OH at 0.20 Å beneath it as cut"}, "method": {"name": "r²SCAN on a slab, with HSE06 for the band edges that are marked so", "program": "dft", "known_error": "In our tests on ten faces, ionisation energies were on average 0.4 eV off in HSE06 and 0.8 in r²SCAN, and up to 1.1 and 1.7 too low (MgO), and seven faces' affinities 0.3 and 0.4 eV off on average, and up to 0.9 and 1.2; the surface energy is untested."}, "notes": ["The cut breaks 4.0 B–O (1.48 Å) bonds per nm², besides 8.0 H···O (1.69 to 2.05 Å) hydrogen bonds, for the two new faces together.", "The slab is bare and stoichiometric. A learned potential (PET-OMat) chose its cut and starting positions, from which r²SCAN relaxed it, with its middle held. A reconstruction may have been missed.", "The remaining notes are on the crystal's structure and ground state.", "The gap in r²SCAN is typically 20 to 30% too narrow, by our tests."], "caution": "Some of these results are doubtful; see the notes after them.", "values": {"surface_energy_J_per_m2": 0.43, "ionisation_energy_eV": 7.26, "electron_affinity_eV": 1.71, "ionisation_energy_hse06_eV": 8.18, "electron_affinity_hse06_eV": 1.27, "gap_at_face_eV": 5.55, "tensile_surface_stress_averaged_over_directions_N_per_m": 0.0, "outer_atoms_move_out_from_slab_middle_A": {"B": -0.51}}, "structure": {"cell": {"a": 6.839, "b": 9.768, "c": 8.658, "beta": 122.05}, "sites": [["Zn", "4e", 0.222, 0.2145, 0.1532], ["H", "4e", 0.2218, 0.0784, 0.4], ["H", "4e", 0.3007, 0.0274, -0.0259], ["H", "4e", 0.4316, 0.6587, 0.7874], ["B", "4e", 0.107, 0.6632, 0.2123], ["B", "4e", 0.2345, 0.6717, 0.9858], ["B", "4e", 0.4215, 0.5106, 0.2499], ["O", "4e", 0.0776, 0.7095, 0.0331], ["O", "4e", 0.1281, 0.1531, 0.321], ["O", "4e", 0.2274, 0.7236, 0.8379], ["O", "4e", 0.2273, 0.5351, 0.2684], ["O", "4e", 0.3563, 0.0654, 0.0968], ["O", "4e", 0.395, 0.5746, 0.0864], ["O", "4e", 0.4502, 0.1392, 0.7415]], "relaxed_in": "r²SCAN", "starting_structure": "a measured one from the Crystallography Open Database", "slab": {"atoms": 168, "thickness_A": 29.3, "surface_cell": {"a": 6.84, "b": 7.67, "gamma": 73.0}}}, "ground_state": {"method": "r²SCAN", "program": "dft", "energy_above_hull_meV_per_atom": 1, "magnetic_order": "none"}, "notes_on_the_results": {"notes": ["Relaxing forms new H–O bonds of 1.04 Å.", "It moves H atoms by up to 1.2 Å, so the values are of a face that has rearranged, and may no longer end as it was cut."]}, "run_times": {"this_property": ["The learned potential PET-OMat, first guess at the structure, which DFT may not use (56 atoms): 15 s on 4 vCPUs (AMD EPYC).", "The learned potential PET-OMat, screening and relaxations of candidate slabs, 4 runs: from 4.8 min (at most 128 atoms, 1 face) to 23 min (at most 200 atoms, 6 faces) on 16 vCPUs, summing to 43 min.", "r²SCAN relaxation in a fixed cell, 6 runs (cell with vacuum): from 39 s (112 atoms, 9 k-points, 7 steps) to 1.8 min (168 atoms, 4 k-points, 6 steps) on 16 vCPUs (Intel Xeon), summing to 7.0 min.", "r²SCAN single point, 12 runs: from 12 s (56 atoms, 3×3×3 k-mesh) to 43 s (168 atoms, 6 k-points, cell with vacuum) on 16 vCPUs (Intel Xeon), summing to 5.2 min.", "r²SCAN single point with band energies, 4 runs: from 8 s (56 atoms, 20 k-points, bands at 1 k-point) to 2.0 min (168 atoms, 9 k-points, bands at 14 k-points, cell with vacuum) on 16 vCPUs (Intel Xeon), summing to 5.2 min.", "r²SCAN single point with band energies (56 atoms, 12 k-points, bands at 1 k-point): 20 s on 4 vCPUs (Intel Xeon).", "HSE06 single point, 4 runs: from 27 s (56 atoms, 12 k-points) to 2.3 min (112 atoms, 4 k-points, cell with vacuum) on 16 vCPUs (Intel Xeon), summing to 5.9 min.", "Together these used 18 vCPU-hours.", "These runs were for 3 cuts of its faces together."]}}